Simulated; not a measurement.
{"formula": "FeMoSbO6", "space_group": "P4_2nm", "property": "electric field gradients and quadrupole couplings", "method": {"name": "r²SCAN+U (U = 2.5 eV on Fe and 2.7 eV on Mo)", "program": "dft", "known_error": "In our tests on 74 crystals, none a known magnet or with a U, 83 quadrupole couplings lay typically 10% from the measured ones, but small ones can be far off, and in four salts with nearly degenerate d orbitals Fe's Mössbauer splittings were mostly 1.6 to 3 times too large."}, "notes": ["The gradients are for atoms at rest. Vzz is the tensor's principal value of largest size. A coupling is the size of eQVzz/h, for the isotope's tabulated quadrupole moment Q (Stone, IAEA, INDC(NDS)-0833, 2021). A site's number counts its element's sites in the structure's order.", "Spin–orbit coupling is left out, which can move the gradients at and beside Sb. In our tests it moved some heavy elements' by next to nothing, and Bi's in Bi₂Se₃ by over half.", "The gradients are those of the magnetic state, whose order, uneven filling of the orbitals or slight distortion can give a site a gradient or an asymmetry that the structure's symmetry forbids. Where it makes a site's atoms differ, the largest is given. An NQR line leaves out the hyperfine field of that order, which would split it.", "The remaining notes are on the crystal's structure and ground state.", "The gap in r²SCAN+U may be too narrow, but a U on Mo or W can also open a gap in a crystal that is really a metal.", "r²SCAN+U can choose the wrong magnetic order, or give one to a crystal that really has none."], "caution": "Some of these results are doubtful; see the notes after them.", "structure": {"cell": {"a": 4.633, "c": 9.487}, "sites": [["Fe", "2a", 0, 0, 0], ["Mo", "2a", 0, 0, 0.3345], ["Sb", "2a", 0, 0, 0.6648], ["O", "4c", 0.1896, 0.1896, 0.4976], ["O", "4c", 0.2015, 0.2015, 0.1728], ["O", "4c", 0.2082, 0.2082, 0.821]], "relaxed_in": "r²SCAN+U (U = 2.5 eV on Fe and 2.7 eV on Mo)", "starting_structure": "a calculated one from the Alexandria database"}, "values": {"sites": {"Fe": {"Vzz_1e21_V_per_m2": 15.5, "asymmetry": 0.11}, "Mo": {"Vzz_1e21_V_per_m2": -7.15, "asymmetry": 0.75, "isotope": "95Mo", "quadrupole_coupling_size_MHz": 3.8, "highest_NQR_line_MHz": 1.05}, "Sb": {"Vzz_1e21_V_per_m2": -9.87, "asymmetry": 0.72, "Vzz_axis": "at right angles to c (towards a neighbouring O)", "isotope": "121Sb", "quadrupole_coupling_size_MHz": 130, "highest_NQR_line_MHz": 35.9}, "O1": {"Vzz_1e21_V_per_m2": 6.25, "asymmetry": 0.84, "isotope": "17O", "quadrupole_coupling_size_MHz": 3.87, "highest_NQR_line_MHz": 1.05}, "O2": {"Vzz_1e21_V_per_m2": 9.24, "asymmetry": 0.59, "isotope": "17O", "quadrupole_coupling_size_MHz": 5.72, "highest_NQR_line_MHz": 1.62}, "O3": {"Vzz_1e21_V_per_m2": 6.32, "asymmetry": 0.82, "isotope": "17O", "quadrupole_coupling_size_MHz": 3.91, "highest_NQR_line_MHz": 1.07}}}, "ground_state": {"method": "r²SCAN+U", "program": "dft", "energy_above_hull_meV_per_atom": 34, "magnetic_order": "antiferromagnetic"}, "notes_on_the_results": {"notes": ["By Löwdin's projections, Sb's p orbital along the axis of Vzz holds 0.58 electrons, and the two across it 0.57 each on average. These counts move charge from anions to cations, so they compare only between sites with like neighbours, and to about 0.03 electron. In our tests an imbalance of under 0.2 electron followed the gradient poorly.", "Where the asymmetry is near 1, Vzz's sign and axis say little.", "The remaining notes are on the crystal's structure and ground state.", "The electrons with a U may settle in several states, and this is the lowest that a search found in this cell."]}, "run_times": {"this_property": ["r²SCAN+U single point with electric field gradients (36 atoms, 100 k-points, spin-polarised): 43 s on 16 vCPUs (AMD EPYC).", "r²SCAN+U single point (36 atoms, 100 k-points, spin-polarised): 52 s on 16 vCPUs (AMD EPYC).", "Together these used 25 vCPU-minutes."]}}